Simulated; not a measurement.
{"formula": "Sc8MgAg2", "space_group": "C2/m", "property": "relaxed structure and formation energy", "method": {"name": "r²SCAN", "program": "dft", "known_error": "On alloys and other crystals with few anions or none in our tests, it missed measured formation enthalpies by 0.05 eV per atom and volumes by 1.5% on average. Its competing phases and elements may have used any of our builds. Put on one zero, their energies agreed within 0.13 meV per atom in nine of ten, but about one magnetic run in fifty ended in another state."}, "notes": ["A learned potential took the relaxation's first steps, and DFT finished it. No distortion of lower symmetry was looked for, except any that an order of spins or orbitals brings, so the crystal may be unstable against one.", "The hull is built from a list of measured and predicted phases of these elements, in the same method. Most of those were relaxed by a learned potential and then loosely by DFT, which in a few left the potential's cell as it was.", "In our tests the cohesive energies of 22 transition metals missed by 0.4 eV per atom on average, and a compound carries its elements' errors in proportion.", "The states at the Fermi level are averaged over about 0.1 eV.", "A label such as Sc1 counts that element's sites, in the structure's order.", "The formation energy is relative to hcp Sc (ferromagnetic in r²SCAN, unlike the real metal; the moments lower that metal by about 40 meV per Sc atom), hcp Mg and fcc Ag.", "Our list of phases has no other structure of this formula, so none was compared."], "caution": "Some of these results are doubtful; see the notes after them.", "structure": {"cell": {"a": 15.069, "b": 4.897, "c": 7.761, "beta": 118.44}, "sites": [["Sc", "4i", 0.0994, 0, 0.4668], ["Sc", "4i", 0.1862, 0, 0.9545], ["Sc", "4i", 0.3487, 0, 0.789], ["Sc", "4i", 0.4399, 0, 0.2716], ["Mg", "2a", 0, 0, 0], ["Ag", "4i", 0.2802, 0, 0.3686]], "relaxed_in": "r²SCAN", "before_relaxation": {"source": "a calculated one from the Alexandria database", "space_group": "C2/m", "cell": {"a": 14.914, "b": 4.967, "c": 7.837, "beta": 120.86}, "sites": [["Sc", "4i", 0.0966, 0, 0.4642], ["Sc", "4i", 0.1836, 0, 0.9487], ["Sc", "4i", 0.3574, 0, 0.8067], ["Sc", "4i", 0.4368, 0, 0.2768], ["Mg", "2a", 0, 0, 0], ["Ag", "4i", 0.2727, 0, 0.3739]]}}, "values": {"formation_energy_eV_per_atom": -0.049, "energy_above_hull_meV_per_atom": 65, "cohesive_energy_eV_per_atom": 3.66, "band_gap_eV": 0.0, "states_at_fermi_level_per_eV_per_atom": 1.1, "unenhanced_sommerfeld_coefficient_mJ_per_K2_per_mol_of_atoms": 2.59, "density_g_per_cm3": 3.95, "volume_Å3_per_atom": 22.89, "magnetic_order": "ferromagnetic", "kind_of_order_is_decided_in_this_method": false, "net_moment_μB_per_formula_unit": 2.49, "dimensions_of_bonding": 3, "is_polar": false, "nearest_neighbours_Å": {"Sc–Ag": 2.83, "Sc–Mg": 2.99}, "neighbours": {"Sc1": "3 Ag (2 at 2.95 and 1 at 3.16 Å), 1 Mg at 3.19 Å and 9 Sc at 3.26 to 3.47 Å", "Sc2": "1 Ag at 2.83 Å, 9 Sc at 2.98 to 3.42 Å and 1 Mg at 2.99 Å", "Sc3": "3 Ag (1 at 2.92 and 2 at 3.00 Å), 2 Mg at 3.21 Å and 8 Sc at 3.26 to 3.47 Å", "Sc4": "1 Ag at 2.84 Å, 10 Sc at 3.08 to 3.43 Å and 2 Mg at 3.62 Å", "Mg": "12 Sc (8 at 2.99 to 3.21 and 4 at 3.62 Å)", "Ag": "8 Sc at 2.83 to 3.16 Å"}, "shortest_distances_of_other_pairs_Å": {"Ag–Ag": 3.57, "Mg–Ag": 3.81}, "lowest_mixture_of_other_formulas": [{"formula": "Sc2Ag", "space_group": "Fd-3m", "share_of_atoms": 0.545, "formation_energy_eV_per_atom": -0.195, "structure_is_from": "Alexandria"}, {"formula": "Sc", "share_of_atoms": 0.242}, {"formula": "Sc4Mg3", "space_group": "I4/mmm", "share_of_atoms": 0.212, "formation_energy_eV_per_atom": -0.036, "structure_is_from": "Alexandria"}], "energy_above_that_mixture_meV_per_atom": 65}, "notes_on_the_results": {"notes": ["The magnetic order is undecided, since the lowest states are too close to rank with confidence. DFT often gives a metal weak moments that the real one lacks, so this one's may not be real."]}, "run_times": {"relaxation_and_ground_state": ["The learned potential PET-MAD, first guess at the structure, which DFT may not use (11 atoms): 10 s on 4 vCPUs (AMD EPYC).", "r²SCAN single point, 2 runs (11 atoms): 18 s (200 k-points, light settings) and 29 s (45 k-points, spin-polarised) on 4 vCPUs (AMD EPYC).", "r²SCAN single point, 32 runs (spin-polarised): from 10 s (11 atoms, 240 k-points, light settings) to 3.7 min (22 atoms, 96 k-points, light settings) on 16 vCPUs (AMD EPYC), summing to 38 min.", "r²SCAN relaxation, 3 runs (spin-polarised): from 56 s (11 atoms, 200 k-points, 7 steps) to 4.6 min (22 atoms, 80 k-points, 8 steps) on 16 vCPUs (AMD EPYC), summing to 8.0 min.", "r²SCAN single point with band energies (11 atoms, 420 k-points, bands at 282 k-points, spin-polarised): 52 s on 16 vCPUs (AMD EPYC).", "Together these used 13 vCPU-hours."]}}